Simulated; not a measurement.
{"formula": "Cu3Fe4(PO4)6", "space_group": "P-1", "property": "magnetic ground state among collinear orders", "method": {"name": "r²SCAN+U (U = 2.5 eV on Fe)", "program": "dft", "known_error": "On oxides and halides with a U in our tests, it told rightly whether a magnet has a net moment or is an antiferromagnet in 158 of 184, missed measured ordered moments by 0.3 μB on average, and gave an order to 10 of 11 that really have none. Its competing phases and elements may have used any of our builds. Put on one zero, their energies agreed within 0.13 meV per atom in nine of ten, but about one magnetic run in fifty ended in another state."}, "notes": ["The moments are spins alone, and a site's is that within a sphere whose radius is about 0.4 of its atom's shortest bond.", "A label such as Cu1 counts that element's sites, in the structure's order."], "caution": "Some of these results are doubtful; see the notes after them.", "values": {"magnetic_order": "antiferromagnetic", "kind_of_order_is_decided_in_this_method": true, "net_moment_μB_per_formula_unit": 0.0, "site_moments_μB": {"Cu1": [0.75, -0.75], "Cu2": [0.7, -0.7], "Fe1": [3.96, -3.96], "Fe2": [3.9, -3.9], "O4": [0.04, -0.04], "O5": [0.08, -0.08], "O6": [0.03, -0.03], "O7": [0.09, -0.09], "O8": [0.06, -0.06], "O9": [0.03, -0.03], "O10": [0.07, -0.07], "O11": [0.13, -0.13]}, "list_of_orders": [{"order": "the ground state's order (spins opposed in all of the Cu2–Fe2 pairs at 3.10 Å, all of the Fe2–Fe2 pairs at 3.14 Å, all of the Fe1–Fe1 pairs at 3.29 Å and none of the Cu1–Cu2 pairs at 3.49 Å)", "energy_meV_per_magnetic_atom": -15.3}, {"order": "spins opposed in all of the Cu2–Fe2 pairs at 3.10 Å, none of the Fe2–Fe2 pairs at 3.14 Å, none of the Fe1–Fe1 pairs at 3.29 Å and half of the Cu1–Cu2 pairs at 3.49 Å", "energy_meV_per_magnetic_atom": -14.2}, {"order": "spins opposed in all of the Cu2–Fe2 pairs at 3.10 Å, none of the Fe2–Fe2 pairs at 3.14 Å, all of the Fe1–Fe1 pairs at 3.29 Å and none of the Cu1–Cu2 pairs at 3.49 Å", "energy_meV_per_magnetic_atom": -14.2}, {"order": "Cu opposed to Fe (spins opposed in all of the Cu2–Fe2 pairs at 3.10 Å, none of the Fe2–Fe2 pairs at 3.14 Å, none of the Fe1–Fe1 pairs at 3.29 Å and none of the Cu1–Cu2 pairs at 3.49 Å)", "energy_meV_per_magnetic_atom": -6.4}, {"order": "parallel spins", "energy_meV_per_magnetic_atom": 0}]}, "structure": {"cell": {"a": 6.269, "b": 7.871, "c": 9.348, "alpha": 105.53, "beta": 106.68, "gamma": 101.16}, "sites": [["Cu", "1a", 0, 0, 0], ["Cu", "2i", 0.2591, 0.7986, 0.265], ["Fe", "2i", 0.0452, 0.7202, 0.5213], ["Fe", "2i", 0.3879, 0.447, 0.118], ["P", "2i", 0.0945, 0.6012, 0.8343], ["P", "2i", 0.2309, 0.1468, 0.7728], ["P", "2i", 0.4067, 0.2289, 0.3782], ["O", "2i", 0.0219, 0.1983, 0.6743], ["O", "2i", 0.0698, 0.5565, 0.6573], ["O", "2i", 0.1223, 0.528, 0.1587], ["O", "2i", 0.1167, 0.7981, 0.9207], ["O", "2i", 0.2042, 0.9461, 0.7013], ["O", "2i", 0.2272, 0.1924, 0.9455], ["O", "2i", 0.2514, 0.2749, 0.4723], ["O", "2i", 0.2961, 0.0356, 0.2503], ["O", "2i", 0.3093, 0.5437, 0.9162], ["O", "2i", 0.3562, 0.7492, 0.4996], ["O", "2i", 0.4403, 0.3626, 0.288], ["O", "2i", 0.4628, 0.2646, 0.7767]], "relaxed_in": "r²SCAN+U (U = 2.5 eV on Fe)", "starting_structure": "a calculated one from the Open Quantum Materials Database"}, "ground_state": {"method": "r²SCAN+U", "program": "dft", "energy_above_hull_meV_per_atom": 0}, "notes_on_the_results": {"notes": ["By their coarse meshes of k-points, the list's energies can be several meV off.", "Spins are opposed in all of the Cu2–Fe2 pairs at 3.11 Å and in all of the Fe2–Fe2 pairs at 3.14 Å.", "This is the lowest state found from 61 collinear starts. The list's distances and energies, per Cu or Fe atom, are from rougher runs with fewer k-points, on the structure relaxed from parallel spins. With the two compared states relaxed and with the full k-points, this state lies 15.8 meV per Cu or Fe atom below parallel spins. The list leaves out further states, from −14.2 up.", "The crystal has moments on Cu, which has no U, and in our tests on such compounds the gap in r²SCAN+U was typically a third of HSE06's."]}}